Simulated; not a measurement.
{"formula": "Zr4Ni3Al16", "space_group": "P4/mmm", "property": "orbital make-up of the electronic states", "method": {"name": "r²SCAN, with Löwdin's projections of the states", "program": "our DFT code", "known_error": "In our tests on 61 crystals, our DFT code and VASP agreed within 0.05 eV on a centre and 1 point on a share nine times in ten, but another choice of orbitals often changes a share by 10 to 60% of itself, and typically moves a centre by 0.1 eV, or by 0.3 for an early metal's d and 0.7 for a metal's p."}, "notes": ["Our DFT code projects the states on free atoms' orbitals, made orthogonal by Löwdin's method, and our own script averages over energy, so counts and shares are approximate.", "A shell's centre is the mean energy of the middle 80% of its filled states, over all its element's atoms, and its marks are the means around their 10% and 90% points. Its count includes its share of the bonds, so a formally empty shell has one too.", "Energies are from the Fermi level, and states are counted down to −12 eV, or −17 for Zr 4d and Al 3p. A shell may have gaps between its marks, so its centre is a mean and needn't be a level. Weight in a distant band can pull a mark far out, and the centre too.", "Densities of states are of both spins, and are converged to about 5%, except beside narrow peaks and in dips. Those at the Fermi level are averaged over about 0.1 eV, so beside a steep edge they take in its tail.", "The rest of the states lies in shells that aren't named, such as most elements' outer s, or in no orbital, as between the atoms. Most metals' empty p shells aren't projected on, so their neighbours' counts and shares take in part of that weight."], "structure": {"cell": {"a": 5.869, "c": 10.814}, "sites": [["Zr", "4i", 0, 0.5, 0.1886], ["Ni", "1a", 0, 0, 0], ["Ni", "2e", 0, 0.5, 0.5], ["Al", "2g", 0, 0, 0.216], ["Al", "2h", 0.5, 0.5, 0.196], ["Al", "4j", 0.2772, 0.2772, 0], ["Al", "8r", 0.2544, 0.2544, 0.379]], "relaxed_in": "r²SCAN", "starting_structure": "a calculated one from the Alexandria database"}, "values": {"filled_shells": {"Zr 4d": {"electrons_per_atom": 3.4, "centre_eV": -2.76, "lower_mark_eV": -6.0, "upper_mark_eV": -0.5}, "Ni 3d": {"electrons_per_atom": 9.0, "centre_eV": -3.06, "lower_mark_eV": -4.2, "upper_mark_eV": -1.8}, "Al 3p": {"electrons_per_atom": 2.2, "centre_eV": -4.1, "lower_mark_eV": -8.1, "upper_mark_eV": -1.3}}, "states_at_the_fermi_level_per_eV_per_atom": 0.4, "mean_states_per_eV_per_atom_in_ranges_from_the_fermi_level": {"−1.5 to 0 eV": 0.29, "−0.3 to 0 eV": 0.34, "0 to 0.3 eV": 0.44, "0 to 1.5 eV": 0.48}, "shares_at_the_fermi_level_percent": {"Zr 4d": 38, "Al 3p": 34, "Ni 3d": 11, "the rest": 17}, "states_at_the_fermi_level_per_eV_per_atom_of_its_element": {"Zr 4d": 0.87, "Ni 3d": 0.34, "Al 3p": 0.2}}, "ground_state": {"method": "r²SCAN", "program": "our DFT code", "energy_above_hull_meV_per_atom": 83, "magnetic_order": "none"}, "notes_on_the_results": {"notes": ["Within 1.5 eV of the Fermi level the density of states, per eV and atom and averaged over about 0.1 eV, is highest (0.62) at the upper end of that range. Within 1.5 eV of the Fermi level it is lowest (0.21) at −0.75 eV."]}, "run_times": {"this_property": ["Our DFT code, r²SCAN single point with density of states (23 atoms, 144 k-points, 726-point k-mesh for the density of states): 31 s on 16 vCPUs (AMD EPYC)."]}}